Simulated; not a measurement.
{"formula": "Y2Pd5Cu", "space_group": "Pbam", "property": "electric field gradients and quadrupole couplings", "method": {"name": "r²SCAN", "program": "our DFT code", "known_error": "In our tests on 74 crystals, 83 quadrupole couplings of various elements lay typically 10% from the measured ones, and within 25% four times in five, though small ones can be far off."}, "notes": ["The gradients are for atoms at rest. Vzz is the tensor's principal value of largest size. A coupling is the size of eQVzz/h, for the isotope's tabulated quadrupole moment Q (Stone, IAEA, INDC(NDS)-0833, 2021). A site's number counts its element's sites in the structure's order."], "caution": "Some of these results are doubtful; see the notes after them.", "structure": {"cell": {"a": 5.731, "b": 11.427, "c": 4.114}, "sites": [["Y", "4g", 0.231, 0.1292, 0], ["Pd", "2b", 0, 0, 0.5], ["Pd", "4g", 0.2279, 0.3822, 0], ["Pd", "4h", 0.0191, 0.7464, 0.5], ["Cu", "2d", 0, 0.5, 0.5]], "relaxed_in": "r²SCAN", "starting_structure": "a guess, made by putting other elements into another crystal's structure, and relaxing or resizing it with learned potentials"}, "values": {"sites": {"Y": {"Vzz_1e21_V_per_m2": null}, "Pd1": {"Vzz_1e21_V_per_m2": -10.7, "asymmetry": 0.24, "isotope": "105Pd", "quadrupole_coupling_size_MHz": 171, "highest_NQR_line_MHz": 50.7}, "Pd2": {"Vzz_1e21_V_per_m2": -10.6, "asymmetry": 0.09, "isotope": "105Pd", "quadrupole_coupling_size_MHz": 169, "highest_NQR_line_MHz": 50.5}, "Pd3": {"Vzz_1e21_V_per_m2": -10.8, "asymmetry": 0.07, "isotope": "105Pd", "quadrupole_coupling_size_MHz": 172, "highest_NQR_line_MHz": 51.7}, "Cu": {"Vzz_1e21_V_per_m2": -3.61, "asymmetry": 0.45, "Vzz_axis": "at 48° to its shortest bond (to Pd)", "isotope": "63Cu", "quadrupole_coupling_size_MHz": 19.2, "highest_NQR_line_MHz": 9.91}}}, "ground_state": {"method": "r²SCAN", "program": "our DFT code", "energy_above_hull_meV_per_atom": 0, "magnetic_order": "none"}, "notes_on_the_results": {"notes": ["In 10²¹ V/m², Vzz comes out as +0.21 (asymmetry 0.42) at Y. That isn't given as a value, since it changes much with the k-points.", "By Löwdin's projections, Cu's d orbitals hold 9.75 electrons, and dxy + dx²−y² − (dxz + dyz)/2 − dz² is −0.01, with z along the axis of Vzz. These counts move charge from anions to cations, so they compare only between sites with like neighbours, and to about 0.03 electron. A positive imbalance makes Vzz more positive, but uneven p orbitals, which aren't counted, often outweigh it.", "The gradient at Pd1, Pd2 and Pd3 is what is left of large parts that cancel. In our repeats of gradients over 0.3 × 10²¹ V/m² that passed our other checks, our DFT code's and VASP's sizes differed by over a quarter at 3 of 36 sites of Pd and 12 of 55 of Pt.", "At Pd1, Pd2 and Pd3, a coarser mesh of k-points may change the gradient by up to a quarter, or by 0.04 × 10²¹ V/m² where it is small."]}, "run_times": {"this_property": ["Our DFT code, r²SCAN single point with electric field gradients, 2 runs (16 atoms): 17 s (324 k-points) and 33 s (704 k-points) on 16 vCPUs (AMD EPYC).", "Our DFT code, r²SCAN single point (16 atoms, 324 k-points): 24 s on 16 vCPUs (AMD EPYC).", "Together these used 20 vCPU-minutes."]}}